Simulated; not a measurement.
{"pair": "Ca–Tl", "atomic_numbers": [20, 81], "series": ["Short-range repulsion between Ca and another atom", "Short-range repulsion between Tl and another atom"], "about": "The energy of two neutral atoms as they're pushed together, over that of the separate atoms in the same method. It sets how an ion scatters and slows in plasma etching, sputtering and implantation. Each value is that of the lowest electronic state found with the nuclei at rest. A real collision can be too fast to stay in that state, and can eject electrons, and in a solid the neighbours change the last few eV.", "method": "All-electron calculations in PySCF, spin-unrestricted, with scalar relativity (spin-free X2C), Gaussian nuclei, density fitting and no spin–orbit coupling. The basis is Dyall's uncontracted all-electron triple-zeta one, to which we added even-tempered diffuse functions, and d and f functions in its gaps. It has no counterpoise correction. Of the functionals, r²SCAN is the main one, and only ωB97M-V has a term for dispersion.", "search": "At each distance r²SCAN searched the spins and the numbers of filled σ, π, δ and φ orbitals, in the like double-zeta basis, with real orbitals and the symmetry C2v. It moved one electron at a time, tried the neighbouring distances' configurations and orbitals, and tried opposite spins on the two atoms. The other methods ranked up to twelve of its configurations within 2 eV of its lowest, in that basis. Its own lowest few and each of theirs were then run in the triple-zeta basis, where each method gives its lowest. They all start from r²SCAN's orbitals, so they can miss a state that it puts higher or lacks, as where Hartree–Fock would part the two spins further, or slide into another of the same symmetry. No solution's stability was tested, so one may be a saddle point, and too high. For each free atom, up to eight within 2 eV were run in every method. A d-block atom was also run from every high-spin filling of its s and d orbitals, and of their hybrids. Under about 100 eV, Hartree–Fock then made a like search of its own for the pair, and gives the lower of its two results. MP2 and CCSD(T) weren't run on that search's states.", "correlated_methods": "CCSD(T) is unrestricted MP2 in the triple-zeta basis, plus the difference between CCSD(T) and MP2 in the double-zeta one, without its highest empty orbitals. For the pair it's the lowest over the configurations that are lowest in r²SCAN, ωB97M-V or MP2. A run with an amplitude over 0.6 has broken down, and isn't counted, for the pair or for an atom. CCSD(T) also needs the same Hartree–Fock determinant in both bases. So under 100 eV it isn't given where a jump in the difference between their MP2 correlation energies suggests otherwise, as at about 0.2% of points. MP2 and CCSD(T) correlate the outer 23 of the 101 electrons, and are given only at distances where a gap still lies between those and the rest. In MP2 tests of four heavy pairs that freeze shallow shells, that raised the repulsion by up to 4% at 20 to 110 eV, and by up to 16% at a few eV.", "formulas": "ZBL, Kr–C and Molière aren't calculations of this pair. They're the general screened Coulomb formulas that simulators of sputtering and implantation use, with the last two on Firsov's screening length, as in SDTrimSP's manual (Mutzke et al., report IPP 2019-02).", "numerical_checks": "A sample of 89 pairs was searched again, about twice as widely. Atoms with open d shells are the hardest to search, and there is one such atom in 39 of those pairs, and two in 14. Of the sample's 1845 distances, the second search was over 0.05 eV lower at 5 (at worst by 0.08 eV, for Mg–La at 2.2 Å, or 4% of its energy of 2.11 eV), and the first at 4 (at worst by 0.12 eV, for Br–Zr at 2 Å, or 7.1% of its energy of -1.67 eV). At 24 test geometries of 12 pairs, a much finer grid, exact integrals on the same density, and dropping fewer nearly dependent functions each moved r²SCAN's repulsion by at most 0.004 eV, and at most 0.7%.", "lab_check": "This sort of pair hasn't been checked against measurements, which we have only for pairs of noble gases. Pairs of noble gases missed our check against 26 curves of 14 pairs, which were fitted to the scattering of fast beams between 1954 and 1974, and mostly come from one review (Leonas, Sov. Phys. Usp. 15, 266 (1973)). At the middles of those curves, from 0.4 to 78 eV, r²SCAN's closest approach is off by a mean 5.4% (the mark was 5%, the signed mean is +3.7% and the worst 13%), CCSD(T)'s by 5.4% and the ZBL formula's by 9.7%. In its changes between pairs, of a mean 0.61 Å, r²SCAN is off by 21% (the mark was a third), with the right sign in 219 of the 222 over 0.1 Å.", "doubts": ["All the methods lack spin–orbit coupling, which is strong in Tl. In rough tests of six pairs with W, Pt, Pb or Bi (smeared r²SCAN without spin, in the double-zeta basis), it raised the repulsion by 8 to 48% at 2 to 5 eV, and moved it by up to 5% near 35 eV, and by at most 0.6% over 200 eV. So the last few eV are probably too low, and the free atom's spin needn't be the real one's."], "free_atoms_in_r²SCAN": {"Ca": {"spin": 0, "highest_filled_level_eV": -3.83}, "Tl": {"spin": 1, "highest_filled_level_eV": -2.89}}, "energies_eV": [{"distance_Å": 0.3, "r²SCAN": 9236.8, "LDA": 9216.0, "PBE0": 9232.5, "ωB97M-V": 9237.3, "Hartree–Fock": 9248.9, "ZBL": 9875.5, "Kr–C": 9106.1, "Molière": 9723.5}, {"distance_Å": 0.35, "r²SCAN": 6215.5, "LDA": 6197.0, "PBE0": 6212.2, "ωB97M-V": 6216.4, "Hartree–Fock": 6228.6, "ZBL": 6613.6, "Kr–C": 6069.7, "Molière": 6787.1}, {"distance_Å": 0.4, "r²SCAN": 4290.7, "LDA": 4275.5, "PBE0": 4288.5, "ωB97M-V": 4291.9, "Hartree–Fock": 4302.7, "MP2": 4295.6, "CCSD(T)": 4297.1, "ZBL": 4584.3, "Kr–C": 4178.7, "Molière": 4884.0}, {"distance_Å": 0.45, "r²SCAN": 3039.8, "LDA": 3027.1, "PBE0": 3038.3, "ωB97M-V": 3041.2, "Hartree–Fock": 3050.4, "MP2": 3043.1, "CCSD(T)": 3044.8, "ZBL": 3266.4, "Kr–C": 2952.9, "Molière": 3591.4}, {"distance_Å": 0.5, "r²SCAN": 2216.6, "LDA": 2205.7, "PBE0": 2215.7, "ωB97M-V": 2218.4, "Hartree–Fock": 2225.7, "MP2": 2220.0, "CCSD(T)": 2221.2, "ZBL": 2380.1, "Kr–C": 2132.3, "Molière": 2683.2}, {"distance_Å": 0.6, "r²SCAN": 1257.5, "LDA": 1249.3, "PBE0": 1257.0, "ωB97M-V": 1259.4, "Hartree–Fock": 1265.6, "MP2": 1261.0, "CCSD(T)": 1262.3, "ZBL": 1331.6, "Kr–C": 1171.0, "Molière": 1549.0}, {"distance_Å": 0.7, "r²SCAN": 736.0, "LDA": 729.4, "PBE0": 735.5, "ωB97M-V": 737.3, "Hartree–Fock": 742.5, "MP2": 738.6, "CCSD(T)": 739.6, "ZBL": 785.2, "Kr–C": 678.1, "Molière": 922.6}, {"distance_Å": 0.8, "r²SCAN": 444.1, "LDA": 439.1, "PBE0": 443.9, "ωB97M-V": 445.4, "Hartree–Fock": 449.7, "MP2": 446.0, "CCSD(T)": 446.9, "ZBL": 481.4, "Kr–C": 408.2, "Molière": 561.5}, {"distance_Å": 0.9, "r²SCAN": 279.4, "LDA": 275.5, "PBE0": 279.4, "ωB97M-V": 280.5, "Hartree–Fock": 284.6, "MP2": 280.6, "CCSD(T)": 281.5, "ZBL": 304.3, "Kr–C": 252.7, "Molière": 347.3}, {"distance_Å": 1.0, "r²SCAN": 181.9, "LDA": 178.7, "PBE0": 182.0, "ωB97M-V": 183.0, "Hartree–Fock": 187.0, "MP2": 182.9, "CCSD(T)": 183.9, "ZBL": 197.3, "Kr–C": 159.8, "Molière": 217.5}, {"distance_Å": 1.1, "r²SCAN": 121.5, "LDA": 118.8, "PBE0": 121.8, "ωB97M-V": 122.6, "Hartree–Fock": 126.5, "MP2": 122.4, "CCSD(T)": 123.4, "ZBL": 130.8, "Kr–C": 102.7, "Molière": 137.6}, {"distance_Å": 1.2, "r²SCAN": 82.6, "LDA": 80.28, "PBE0": 82.97, "ωB97M-V": 83.7, "Hartree–Fock": 87.29, "MP2": 83.48, "CCSD(T)": 84.48, "ZBL": 88.42, "Kr–C": 66.79, "Molière": 87.76}, {"distance_Å": 1.3, "r²SCAN": 56.88, "LDA": 54.91, "PBE0": 57.34, "ωB97M-V": 57.97, "Hartree–Fock": 60.99, "MP2": 57.8, "CCSD(T)": 58.73, "ZBL": 60.84, "Kr–C": 43.85, "Molière": 56.38}, {"distance_Å": 1.4, "r²SCAN": 39.52, "LDA": 37.88, "PBE0": 40.03, "ωB97M-V": 40.61, "Hartree–Fock": 43.11, "MP2": 40.43, "CCSD(T)": 41.2, "ZBL": 42.55, "Kr–C": 29.01, "Molière": 36.43}, {"distance_Å": 1.5, "r²SCAN": 27.52, "LDA": 26.18, "PBE0": 28.06, "ωB97M-V": 28.69, "Hartree–Fock": 30.75, "MP2": 28.46, "CCSD(T)": 29.12, "ZBL": 30.2, "Kr–C": 19.31, "Molière": 23.66}, {"distance_Å": 1.6, "r²SCAN": 19.23, "LDA": 18.1, "PBE0": 19.78, "ωB97M-V": 20.34, "Hartree–Fock": 22.11, "MP2": 20.17, "CCSD(T)": 20.74, "ZBL": 21.73, "Kr–C": 12.92, "Molière": 15.44}, {"distance_Å": 1.8, "r²SCAN": 9.334, "LDA": 8.56, "PBE0": 9.871, "ωB97M-V": 10.35, "Hartree–Fock": 11.61, "MP2": 10.22, "CCSD(T)": 10.67, "ZBL": 11.66, "Kr–C": 5.858, "Molière": 6.645}, {"distance_Å": 2.0, "r²SCAN": 4.299, "LDA": 3.79, "PBE0": 4.819, "ωB97M-V": 5.262, "Hartree–Fock": 6.109, "MP2": 5.118, "CCSD(T)": 5.497, "ZBL": 6.502, "Kr–C": 2.691, "Molière": 2.896}, {"distance_Å": 2.2, "r²SCAN": 1.688, "LDA": 1.373, "PBE0": 2.193, "ωB97M-V": 2.627, "Hartree–Fock": 3.162, "MP2": 2.478, "CCSD(T)": 2.797, "ZBL": 3.741, "Kr–C": 1.249, "Molière": 1.275}, {"distance_Å": 2.4, "r²SCAN": 0.37, "LDA": 0.194, "PBE0": 0.863, "ωB97M-V": 1.306, "Hartree–Fock": 1.6, "MP2": 1.16, "CCSD(T)": 1.423, "ZBL": 2.203, "Kr–C": 0.585, "Molière": 0.566}, {"distance_Å": 2.6, "r²SCAN": -0.226, "LDA": -0.393, "PBE0": 0.23, "ωB97M-V": 0.496, "Hartree–Fock": 0.82, "MP2": 0.57, "CCSD(T)": 0.54, "ZBL": 1.321, "Kr–C": 0.276, "Molière": 0.253}, {"distance_Å": 2.8, "r²SCAN": -0.512, "LDA": -0.804, "PBE0": -0.275, "ωB97M-V": -0.007, "Hartree–Fock": 0.261, "MP2": 0.168, "CCSD(T)": 0.017, "ZBL": 0.803, "Kr–C": 0.131, "Molière": 0.114}], "closest_approach": {"about": "The turning point of a head-on collision with that energy in the centre-of-mass frame, by interpolating each method's energies.", "values": [{"energy_eV": 1, "distance_Å": {"r²SCAN": 2.286, "LDA": 2.25, "PBE0": 2.371, "ωB97M-V": 2.467, "Hartree–Fock": 2.548, "MP2": 2.443, "CCSD(T)": 2.487, "ZBL": 2.711, "Kr–C": 2.258, "Molière": 2.26}, "formulas'_errors_in_%_of_r²SCAN's_distance": {"ZBL": 18.6, "Kr–C": -1.2, "Molière": -1.1}, "of_the_methods_but_Hartree–Fock": {"spread_in_%_of_r²SCAN's_distance": 10.4, "against_ZBL": "all stop the atoms closer together"}}, {"energy_eV": 3, "distance_Å": {"r²SCAN": 2.083, "LDA": 2.052, "PBE0": 2.123, "ωB97M-V": 2.162, "Hartree–Fock": 2.216, "MP2": 2.148, "CCSD(T)": 2.179, "ZBL": 2.282, "Kr–C": 1.972, "Molière": 1.991}, "formulas'_errors_in_%_of_r²SCAN's_distance": {"ZBL": 9.6, "Kr–C": -5.3, "Molière": -4.4}, "of_the_methods_but_Hartree–Fock": {"spread_in_%_of_r²SCAN's_distance": 6.1, "against_ZBL": "all stop the atoms closer together"}}, {"energy_eV": 10, "distance_Å": {"r²SCAN": 1.781, "LDA": 1.759, "PBE0": 1.796, "ωB97M-V": 1.81, "Hartree–Fock": 1.847, "MP2": 1.806, "CCSD(T)": 1.82, "ZBL": 1.851, "Kr–C": 1.664, "Molière": 1.703}, "formulas'_errors_in_%_of_r²SCAN's_distance": {"ZBL": 3.9, "Kr–C": -6.6, "Molière": -4.4}, "of_the_methods_but_Hartree–Fock": {"spread_in_%_of_r²SCAN's_distance": 3.4, "against_ZBL": "all stop the atoms closer together"}}, {"energy_eV": 30, "distance_Å": {"r²SCAN": 1.476, "LDA": 1.463, "PBE0": 1.481, "ωB97M-V": 1.487, "Hartree–Fock": 1.507, "MP2": 1.485, "CCSD(T)": 1.491, "ZBL": 1.502, "Kr–C": 1.392, "Molière": 1.445}, "formulas'_errors_in_%_of_r²SCAN's_distance": {"ZBL": 1.8, "Kr–C": -5.7, "Molière": -2.1}, "of_the_methods_but_Hartree–Fock": {"spread_in_%_of_r²SCAN's_distance": 1.9, "against_ZBL": "all stop the atoms closer together"}}, {"energy_eV": 100, "distance_Å": {"r²SCAN": 1.15, "LDA": 1.143, "PBE0": 1.151, "ωB97M-V": 1.153, "Hartree–Fock": 1.163, "MP2": 1.152, "CCSD(T)": 1.155, "ZBL": 1.168, "Kr–C": 1.106, "Molière": 1.171}, "formulas'_errors_in_%_of_r²SCAN's_distance": {"ZBL": 1.6, "Kr–C": -3.8, "Molière": 1.8}, "of_the_methods_but_Hartree–Fock": {"spread_in_%_of_r²SCAN's_distance": 1.0, "against_ZBL": "all stop the atoms closer together"}}, {"energy_eV": 300, "distance_Å": {"r²SCAN": 0.884, "LDA": 0.881, "PBE0": 0.884, "ωB97M-V": 0.885, "Hartree–Fock": 0.888, "MP2": 0.885, "CCSD(T)": 0.886, "ZBL": 0.903, "Kr–C": 0.864, "Molière": 0.931}, "formulas'_errors_in_%_of_r²SCAN's_distance": {"ZBL": 2.2, "Kr–C": -2.3, "Molière": 5.3}, "of_the_methods_but_Hartree–Fock": {"spread_in_%_of_r²SCAN's_distance": 0.5, "against_ZBL": "all stop the atoms closer together"}}, {"energy_eV": 1000, "distance_Å": {"r²SCAN": 0.642, "LDA": 0.641, "PBE0": 0.642, "ωB97M-V": 0.642, "Hartree–Fock": 0.643, "MP2": 0.643, "CCSD(T)": 0.643, "ZBL": 0.653, "Kr–C": 0.628, "Molière": 0.684}, "formulas'_errors_in_%_of_r²SCAN's_distance": {"ZBL": 1.7, "Kr–C": -2.2, "Molière": 6.5}, "of_the_methods_but_Hartree–Fock": {"spread_in_%_of_r²SCAN's_distance": 0.3, "against_ZBL": "all stop the atoms closer together"}}, {"energy_eV": 3000, "distance_Å": {"r²SCAN": 0.452, "LDA": 0.4514, "PBE0": 0.4519, "ωB97M-V": 0.4521, "Hartree–Fock": 0.4525, "MP2": 0.4522, "CCSD(T)": 0.4523, "ZBL": 0.4631, "Kr–C": 0.4476, "Molière": 0.4806}, "formulas'_errors_in_%_of_r²SCAN's_distance": {"ZBL": 2.5, "Kr–C": -1.0, "Molière": 6.3}, "of_the_methods_but_Hartree–Fock": {"spread_in_%_of_r²SCAN's_distance": 0.2, "against_ZBL": "all stop the atoms closer together"}}]}, "momentum_transfer_cross_section": {"about": "The classical scattering integral of 1 − cos θ over the impact area, at that energy in the centre-of-mass frame, by our own quadrature. A calculated curve counts only where it's positive, so the pair's attraction is left out. The nuclear stopping is the energy that the moving atom loses to one at rest, integrated over the impact area, and so is that area times half its loss in a head-on collision. It's for the elements' mean masses, and leaves out electronic stopping.", "values": [{"energy_eV": 100, "area_Å²": {"r²SCAN": 4.88, "LDA": 4.81, "PBE0": 4.88, "ωB97M-V": 4.9, "Hartree–Fock": 5.0, "MP2": 4.89, "CCSD(T)": 4.92, "ZBL": 4.98, "Kr–C": 4.42, "Molière": 4.89}, "formulas'_errors_in_%_of_r²SCAN's_area": {"ZBL": 2.1, "Kr–C": -9.3, "Molière": 0.2}, "nuclear_stopping": {"Ca on Tl": {"energy_in_the_laboratory_eV": 120, "eV_Å²": {"r²SCAN": 160.0, "ZBL": 163.0}}, "Tl on Ca": {"energy_in_the_laboratory_eV": 610, "eV_Å²": {"r²SCAN": 816.0, "ZBL": 833.0}}}}, {"energy_eV": 300, "area_Å²": {"r²SCAN": 2.95, "LDA": 2.92, "PBE0": 2.94, "ωB97M-V": 2.95, "Hartree–Fock": 2.98, "MP2": 2.95, "CCSD(T)": 2.96, "ZBL": 3.05, "Kr–C": 2.78, "Molière": 3.19}, "formulas'_errors_in_%_of_r²SCAN's_area": {"ZBL": 3.5, "Kr–C": -5.7, "Molière": 8.1}, "nuclear_stopping": {"Ca on Tl": {"energy_in_the_laboratory_eV": 359, "eV_Å²": {"r²SCAN": 290.0, "ZBL": 300.0}}, "Tl on Ca": {"energy_in_the_laboratory_eV": 1830, "eV_Å²": {"r²SCAN": 1480.0, "ZBL": 1530.0}}}}, {"energy_eV": 1000, "area_Å²": {"r²SCAN": 1.59, "LDA": 1.58, "PBE0": 1.59, "ωB97M-V": 1.59, "Hartree–Fock": 1.6, "MP2": 1.59, "CCSD(T)": 1.6, "ZBL": 1.65, "Kr–C": 1.53, "Molière": 1.8}, "formulas'_errors_in_%_of_r²SCAN's_area": {"ZBL": 3.9, "Kr–C": -4.2, "Molière": 13.4}, "nuclear_stopping": {"Ca on Tl": {"energy_in_the_laboratory_eV": 1196, "eV_Å²": {"r²SCAN": 522.0, "ZBL": 542.0}}, "Tl on Ca": {"energy_in_the_laboratory_eV": 6100, "eV_Å²": {"r²SCAN": 2660.0, "ZBL": 2770.0}}}}, {"energy_eV": 3000, "area_Å²": {"r²SCAN": 0.832, "LDA": 0.829, "PBE0": 0.831, "ωB97M-V": 0.832, "Hartree–Fock": 0.834, "MP2": 0.832, "CCSD(T)": 0.833, "ZBL": 0.867, "Kr–C": 0.807, "Molière": 0.95}, "formulas'_errors_in_%_of_r²SCAN's_area": {"ZBL": 4.3, "Kr–C": -2.9, "Molière": 14.2}, "nuclear_stopping": {"Ca on Tl": {"energy_in_the_laboratory_eV": 3588, "eV_Å²": {"r²SCAN": 818.0, "ZBL": 853.0}}, "Tl on Ca": {"energy_in_the_laboratory_eV": 18299, "eV_Å²": {"r²SCAN": 4170.0, "ZBL": 4350.0}}}}]}, "electronic_states": {"about": "In r²SCAN. The screening is the energy as a share of the bare nuclei's repulsion. The spin is the excess of electrons with one spin over those with the other, or 2S. Where S² is well over S(S + 1), the determinant mixes several spin states, and its spin needn't be the true ground state's. Other methods' spins are given where their lowest configuration's differs. A dipole is positive if the second atom's end is. The next configuration's energy is over the lowest's, and is given only where one that was run lies within 1 eV. It has to differ in its numbers of σ, π, δ or φ electrons, or of doubly filled orbitals.", "values": [{"distance_Å": 0.3, "screening": 0.119, "electrons": "36 σ, 41 π, 20 δ, 4 φ", "spin": 1, "S²": 0.75, "highest_filled_level_eV": -4.9, "dipole_D": 2.83, "next_configuration_eV": 0.57, "starts_tried": 12}, {"distance_Å": 0.35, "screening": 0.0933, "electrons": "36 σ, 41 π, 20 δ, 4 φ", "spin": 1, "S²": 0.76, "highest_filled_level_eV": -4.05, "dipole_D": 3.04, "next_configuration_eV": 0.55, "starts_tried": 11}, {"distance_Å": 0.4, "screening": 0.0736, "electrons": "36 σ, 41 π, 20 δ, 4 φ", "spin": 1, "S²": 0.76, "highest_filled_level_eV": -2.76, "dipole_D": 0.82, "starts_tried": 14}, {"distance_Å": 0.45, "screening": 0.0586, "electrons": "36 σ, 41 π, 20 δ, 4 φ", "spin": 1, "S²": 0.76, "highest_filled_level_eV": -2.14, "dipole_D": -1.75, "spin_in_other_methods": {"Hartree–Fock": 3}, "next_configuration_eV": 0.43, "starts_tried": 21}, {"distance_Å": 0.5, "screening": 0.0475, "electrons": "36 σ, 42 π, 19 δ, 4 φ", "spin": 3, "S²": 3.76, "highest_filled_level_eV": -3.02, "dipole_D": -2.24, "spin_in_other_methods": {"LDA": 1, "MP2": 1, "CCSD(T)": 1}, "next_configuration_eV": 0.12, "starts_tried": 18}, {"distance_Å": 0.6, "screening": 0.0323, "electrons": "37 σ, 42 π, 18 δ, 4 φ", "spin": 5, "S²": 8.76, "highest_filled_level_eV": -3.66, "dipole_D": -4.01, "next_configuration_eV": 0.64, "starts_tried": 22}, {"distance_Å": 0.7, "screening": 0.0221, "electrons": "38 σ, 42 π, 17 δ, 4 φ", "spin": 3, "S²": 3.76, "highest_filled_level_eV": -3.73, "dipole_D": -2.85, "starts_tried": 21}, {"distance_Å": 0.8, "screening": 0.0152, "electrons": "38 σ, 42 π, 17 δ, 4 φ", "spin": 3, "S²": 3.76, "highest_filled_level_eV": -2.75, "dipole_D": -2.25, "next_configuration_eV": 0.78, "starts_tried": 18}, {"distance_Å": 0.9, "screening": 0.0108, "electrons": "38 σ, 43 π, 16 δ, 4 φ", "spin": 1, "S²": 0.76, "highest_filled_level_eV": -3.4, "dipole_D": -3.52, "next_configuration_eV": 0.01, "starts_tried": 17}, {"distance_Å": 1.0, "screening": 0.0078, "electrons": "38 σ, 43 π, 16 δ, 4 φ", "spin": 1, "S²": 0.76, "highest_filled_level_eV": -3.41, "dipole_D": -4.43, "next_configuration_eV": 0.38, "starts_tried": 14}, {"distance_Å": 1.1, "screening": 0.00573, "electrons": "38 σ, 43 π, 16 δ, 4 φ", "spin": 1, "S²": 0.76, "highest_filled_level_eV": -3.35, "dipole_D": -5.45, "next_configuration_eV": 0.44, "starts_tried": 14}, {"distance_Å": 1.2, "screening": 0.00425, "electrons": "38 σ, 43 π, 16 δ, 4 φ", "spin": 1, "S²": 0.76, "highest_filled_level_eV": -3.23, "dipole_D": -6.39, "spin_in_other_methods": {"Hartree–Fock": 3}, "next_configuration_eV": 0.34, "starts_tried": 17}, {"distance_Å": 1.3, "screening": 0.00317, "electrons": "38 σ, 43 π, 16 δ, 4 φ", "spin": 1, "S²": 0.76, "highest_filled_level_eV": -3.07, "dipole_D": -7.14, "spin_in_other_methods": {"Hartree–Fock": 3}, "next_configuration_eV": 0.18, "starts_tried": 17}, {"distance_Å": 1.4, "screening": 0.00237, "electrons": "39 σ, 42 π, 16 δ, 4 φ", "spin": 3, "S²": 3.76, "highest_filled_level_eV": -3.52, "dipole_D": -1.28, "spin_in_other_methods": {"LDA": 1, "ωB97M-V": 1}, "next_configuration_eV": 0.04, "starts_tried": 18}, {"distance_Å": 1.5, "screening": 0.00177, "electrons": "39 σ, 42 π, 16 δ, 4 φ", "spin": 3, "S²": 3.76, "highest_filled_level_eV": -3.56, "dipole_D": -1.68, "next_configuration_eV": 0.23, "starts_tried": 17}, {"distance_Å": 1.6, "screening": 0.00132, "electrons": "39 σ, 42 π, 16 δ, 4 φ", "spin": 3, "S²": 3.76, "highest_filled_level_eV": -3.58, "dipole_D": -1.88, "next_configuration_eV": 0.37, "starts_tried": 16}, {"distance_Å": 1.8, "screening": 0.00072, "electrons": "39 σ, 42 π, 16 δ, 4 φ", "spin": 3, "S²": 3.76, "highest_filled_level_eV": -3.61, "dipole_D": -1.98, "next_configuration_eV": 0.62, "starts_tried": 17}, {"distance_Å": 2.0, "screening": 0.000369, "electrons": "39 σ, 42 π, 16 δ, 4 φ", "spin": 3, "S²": 3.76, "highest_filled_level_eV": -3.68, "dipole_D": -2.22, "next_configuration_eV": 0.9, "starts_tried": 19}, {"distance_Å": 2.2, "screening": 0.000159, "electrons": "39 σ, 42 π, 16 δ, 4 φ", "spin": 3, "S²": 3.76, "highest_filled_level_eV": -3.79, "dipole_D": -2.8, "next_configuration_eV": 0.95, "starts_tried": 19}, {"distance_Å": 2.4, "screening": 3.81e-05, "electrons": "39 σ, 42 π, 16 δ, 4 φ", "spin": 3, "S²": 3.76, "highest_filled_level_eV": -3.55, "dipole_D": -3.47, "next_configuration_eV": 0.55, "starts_tried": 19}, {"distance_Å": 2.6, "screening": -2.52e-05, "electrons": "39 σ, 42 π, 16 δ, 4 φ", "spin": 3, "S²": 3.76, "highest_filled_level_eV": -3.35, "dipole_D": -4.04, "spin_in_other_methods": {"LDA": 1, "PBE0": 1, "ωB97M-V": 1, "CCSD(T)": 1}, "next_configuration_eV": 0.2, "starts_tried": 19}, {"distance_Å": 2.8, "screening": -6.15e-05, "electrons": "40 σ, 41 π, 16 δ, 4 φ", "spin": 1, "S²": 1.1, "highest_filled_level_eV": -3.5, "dipole_D": -1.55, "next_configuration_eV": 0.09, "starts_tried": 18}]}, "convergence_with_the_basis": [{"distance_Å": 0.45, "r²SCAN_eV": {"double_zeta": 3076.4, "triple_zeta": 3039.8, "quadruple_zeta": 3036.2}, "triple_over_quadruple_in_%": 0.1}, {"distance_Å": 0.9, "r²SCAN_eV": {"double_zeta": 288.4, "triple_zeta": 279.4, "quadruple_zeta": 278.5}, "triple_over_quadruple_in_%": 0.3}, {"distance_Å": 1.5, "r²SCAN_eV": {"double_zeta": 28.41, "triple_zeta": 27.52, "quadruple_zeta": 27.39}, "triple_over_quadruple_in_%": 0.5}, {"distance_Å": 2.0, "r²SCAN_eV": {"double_zeta": 4.474, "triple_zeta": 4.299, "quadruple_zeta": 4.258}, "triple_over_quadruple_in_%": 1.0}], "against_VASP": {"about": "How close VASP's PAW files can come. These are other runs than those above: r²SCAN without spin and with Fermi smearing of 0.3 eV, for the pair and its atoms, so that both codes treat spin and occupations alike. The values are free energies. VASP had its PBE-made files, a cubic box of 11 Å and the stated cutoff. Its error is against PySCF with all electrons, and includes those of its frozen cores, its overlapping spheres, its cutoff and its box, and that of PySCF's basis. The box's reached 3.5% in tests with Cs, at 3 eV. VASP's error is given as a percentage only where the all-electron repulsion is over 3 eV. A null is a run that didn't converge or finish, as VASP's may not where its spheres overlap far.", "values": [{"distance_Å": 1.0, "all_electrons_eV": 181.9, "VASP_eV": {"Ca_pv and Tl at 400 eV": 11.46, "Ca_sv and Tl_d at 400 eV": 129.0, "Ca_sv_GW and Tl_sv_GW at 900 eV": 215.5}, "error_in_%": {"Ca_pv and Tl at 400 eV": -93.7, "Ca_sv and Tl_d at 400 eV": -29.1, "Ca_sv_GW and Tl_sv_GW at 900 eV": 18.4}}, {"distance_Å": 1.1, "all_electrons_eV": 121.5, "VASP_eV": {"Ca_pv and Tl at 400 eV": 6.15, "Ca_sv and Tl_d at 400 eV": 87.62, "Ca_sv_GW and Tl_sv_GW at 900 eV": 139.3}, "error_in_%": {"Ca_pv and Tl at 400 eV": -94.9, "Ca_sv and Tl_d at 400 eV": -27.9, "Ca_sv_GW and Tl_sv_GW at 900 eV": 14.6}}, {"distance_Å": 1.2, "all_electrons_eV": 82.62, "VASP_eV": {"Ca_pv and Tl at 400 eV": 4.431, "Ca_sv and Tl_d at 400 eV": 67.17, "Ca_sv_GW and Tl_sv_GW at 900 eV": 90.85}, "error_in_%": {"Ca_pv and Tl at 400 eV": -94.6, "Ca_sv and Tl_d at 400 eV": -18.7, "Ca_sv_GW and Tl_sv_GW at 900 eV": 10.0}}, {"distance_Å": 1.3, "all_electrons_eV": 56.87, "VASP_eV": {"Ca_pv and Tl at 400 eV": 4.609, "Ca_sv and Tl_d at 400 eV": 52.84, "Ca_sv_GW and Tl_sv_GW at 900 eV": 60.33}, "error_in_%": {"Ca_pv and Tl at 400 eV": -91.9, "Ca_sv and Tl_d at 400 eV": -7.1, "Ca_sv_GW and Tl_sv_GW at 900 eV": 6.1}}, {"distance_Å": 1.4, "all_electrons_eV": 39.51, "VASP_eV": {"Ca_pv and Tl at 400 eV": 5.524, "Ca_sv and Tl_d at 400 eV": 39.59, "Ca_sv_GW and Tl_sv_GW at 900 eV": 40.85}, "error_in_%": {"Ca_pv and Tl at 400 eV": -86.0, "Ca_sv and Tl_d at 400 eV": 0.2, "Ca_sv_GW and Tl_sv_GW at 900 eV": 3.4}}, {"distance_Å": 1.5, "all_electrons_eV": 27.63, "VASP_eV": {"Ca_pv and Tl at 400 eV": 6.471, "Ca_sv and Tl_d at 400 eV": 28.58, "Ca_sv_GW and Tl_sv_GW at 900 eV": 28.09}, "error_in_%": {"Ca_pv and Tl at 400 eV": -76.6, "Ca_sv and Tl_d at 400 eV": 3.4, "Ca_sv_GW and Tl_sv_GW at 900 eV": 1.7}}, {"distance_Å": 1.6, "all_electrons_eV": 19.42, "VASP_eV": {"Ca_pv and Tl at 400 eV": 7.027, "Ca_sv and Tl_d at 400 eV": 20.28, "Ca_sv_GW and Tl_sv_GW at 900 eV": 19.54}, "error_in_%": {"Ca_pv and Tl at 400 eV": -63.8, "Ca_sv and Tl_d at 400 eV": 4.4, "Ca_sv_GW and Tl_sv_GW at 900 eV": 0.6}}, {"distance_Å": 1.8, "all_electrons_eV": 9.636, "VASP_eV": {"Ca_pv and Tl at 400 eV": 6.391, "Ca_sv and Tl_d at 400 eV": 10.04, "Ca_sv_GW and Tl_sv_GW at 900 eV": 9.638}, "error_in_%": {"Ca_pv and Tl at 400 eV": -33.7, "Ca_sv and Tl_d at 400 eV": 4.2, "Ca_sv_GW and Tl_sv_GW at 900 eV": 0.0}}, {"distance_Å": 2.0, "all_electrons_eV": 4.695, "VASP_eV": {"Ca_pv and Tl at 400 eV": 4.298, "Ca_sv and Tl_d at 400 eV": 4.895, "Ca_sv_GW and Tl_sv_GW at 900 eV": 4.691}, "error_in_%": {"Ca_pv and Tl at 400 eV": -8.5, "Ca_sv and Tl_d at 400 eV": 4.3, "Ca_sv_GW and Tl_sv_GW at 900 eV": -0.1}}, {"distance_Å": 2.2, "all_electrons_eV": 2.119, "VASP_eV": {"Ca_pv and Tl at 400 eV": 2.28, "Ca_sv and Tl_d at 400 eV": 2.227, "Ca_sv_GW and Tl_sv_GW at 900 eV": 2.123}}]}, "run_times": ["a free atom's levels in PySCF, in r²SCAN and then Hartree–Fock, to choose its frozen core, 2 runs (1 atoms): 3 to 9 s each on 16 vCPUs (AMD EPYC).", "all-electron runs of a free atom in PySCF: a search of its configurations in r²SCAN, and then LDA, PBE0, ωB97M-V, Hartree–Fock, MP2 and CCSD(T), 2 runs (1 atoms): 25 to 54 s each on 16 vCPUs (AMD EPYC).", "all-electron runs of the pair at each distance in PySCF: a search of its configurations in r²SCAN, and then LDA, PBE0, ωB97M-V, Hartree–Fock, MP2 and CCSD(T) (2 atoms): 4,436 s on 32 vCPUs (AMD EPYC).", "a search of the pair's configurations, in all-electron Hartree–Fock in PySCF (2 atoms): 2,976 s on 32 vCPUs (AMD EPYC).", "all-electron r²SCAN single points without spin in PySCF, of the pair and its atoms (2 atoms): 169 s on 16 vCPUs (Intel Xeon)."]}